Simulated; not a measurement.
{"formula": "Li3NbO4", "space_group": "P2/c", "property": "point defect", "of": {"defect": "Li on Nb's site"}, "method": {"name": "r²SCAN supercell at one k-point, searched from several starting structures in PBEsol, relaxed in VASP, given its energies by single points in our DFT code, corrected for its size, and set against HSE06's band edges", "program": "VASP 6.6.1 for the supercells' structures, with our DFT code for their energies, our DFT code for the band edges and the permittivity, and pydefect 0.10.1 for the correction", "known_error": "This sort of defect wasn't checked systematically, but donors' levels deeper than 0.1 eV were 0.4 eV from measured ones on average, and anion vacancies' 0.6 eV; formation energies were 0.5 eV off for Schottky and Frenkel pairs, nearly all in halides, and a like calculation of neutral oxygen vacancies was 0.8 eV off. All those tests but the oxygen vacancies' had VASP's energies for the supercells, and not our DFT code's. The cells weren't relaxed again in our DFT code, which would usually change the energies only slightly. A capture's relaxation and emission peak are more sensitive to that."}, "notes": ["Charges from +4 to −4 were calculated, in a supercell of 96 atoms whose images lie 9.8 Å apart. There, at one mean-value k-point, away from Γ, VASP relaxed 36 defect structures with PBEsol, and then, with r²SCAN, the best at each charge that the defect held. A relaxation stops, often at its first step in the second functional, once it is predicted to gain under 4 meV more in the first or 8 meV in the second, and that gain is counted. One that runs out of steps may have up to 50 meV left. The size correction (after Kumagai and Oba) uses a static permittivity of 15 to 29 by axis.", "The remaining notes are on the crystal's structure and ground state.", "In a wide-gap oxide of Ti, V, Nb, Ta, Mo or W, the gap in r²SCAN is typically 0 to 15% below the measured edge of absorption, by our tests."], "caution": "Some of these results are doubtful; see the notes after them.", "structure": {"cell": {"a": 5.11, "b": 6.009, "c": 5.109, "beta": 108.78}, "sites": [["Li", "2e", 0, 0.0884, 0.25], ["Li", "2e", 0, 0.6283, 0.25], ["Li", "2f", 0.5, 0.8713, 0.25], ["Nb", "2f", 0.5, 0.3416, 0.25], ["O", "4g", 0.257, 0.136, 0.0172], ["O", "4g", 0.2749, 0.3901, 0.4976]], "relaxed_in": "r²SCAN", "starting_structure": "a calculated one from the Open Quantum Materials Database"}, "values": {"host_band_gap_eV": 5.48, "stable_charges": [3, 2, 1, 0, -1, -2, -3, -4], "transition_levels": [{"charges": "+3/+2", "above_valence_band_eV": 0.33, "below_conduction_band_eV": 5.15}, {"charges": "+2/+1", "above_valence_band_eV": 1.04, "below_conduction_band_eV": 4.44}, {"charges": "+1/0", "above_valence_band_eV": 1.25, "below_conduction_band_eV": 4.23}, {"charges": "0/-1", "above_valence_band_eV": 1.83, "below_conduction_band_eV": 3.65}, {"charges": "-1/-2", "above_valence_band_eV": 2.31, "below_conduction_band_eV": 3.17}, {"charges": "-2/-3", "above_valence_band_eV": 2.89, "below_conduction_band_eV": 2.59}, {"charges": "-3/-4", "above_valence_band_eV": 3.04, "below_conduction_band_eV": 2.44}], "formation_energy_with_fermi_level_at_valence_band_top_eV": {"+3": 1.43, "+2": 1.76, "+1": 2.8, "0": 4.05, "-1": 5.88, "-2": 8.19, "-3": 11.08, "-4": 14.11}, "formation_energy_with_fermi_level_in_mid_gap_eV": 2.71, "growth_for_these_energies": {"favours_the_defect": "most", "chemical_potentials_from_elements_at_0_K_eV": {"Li": -2.59, "Nb": -8.79}, "in_equilibrium_with": ["O₂ gas at 1000 K and 1 bar", "solid Li₈Nb₂O₉ from the Materials Project"]}, "opposite_growth": {"chemical_potentials_from_elements_at_0_K_eV": {"Li": -1.02, "Nb": -0.9}, "in_equilibrium_with": ["solid LiNbO₂ from the Materials Project"], "adds_to_formation_energy_eV": 6.31}, "unpaired_electrons": {"+3": 1, "+2": 0, "+1": 1, "0": 0, "-1": 1, "-2": 0, "-3": 1, "-4": 0}, "capture_of_a_carrier": {"charge_before": -3, "captures": "hole", "zero_phonon_line_eV": 2.89, "relaxation_energy_eV": null, "mean_phonon_energy_meV": null, "huang_rhys_factor": null, "classical_barrier_to_nonradiative_capture_eV": null, "emission_peak_if_radiative_eV": null, "emission_width_at_300_K_eV": null}}, "ground_state": {"method": "r²SCAN", "program": "our DFT code", "energy_above_hull_meV_per_atom": 6, "magnetic_order": "none"}, "notes_on_the_results": {"notes": ["Aligned by the mean electrostatic potential, HSE06's valence-band top lies 0.76 eV below r²SCAN's, and its conduction-band bottom 0.40 eV above r²SCAN's, whose gap is 4.32 eV with the supercell's settings. Unless it is said below, a deep level stays put while those edges move, so its depth changes by that edge's shift.", "The formation energies and levels are from single points in our DFT code with r²SCAN, at the same k-point, on the structures that VASP relaxed: the perfect cell's and the defect's at charges of +4, +3, +2, +1, 0, −1, −2, −3 and −4. The elements' energies are our DFT code's too, as the chemical potentials are. The structures, the spins, the orbitals that decide which states count and the relaxation that follows a capture are VASP's. So are r²SCAN's own gap and band edges above, and the energy by which the perfect crystal traps a carrier, which therefore compares only roughly with the energies here.", "At a charge of −4, it has 4 O at 1.94 to 2.15 Å, where Nb had 6 O at 1.88 to 2.15 Å (of which 2 O are now 2.37 Å away). At a charge of −3, with one unpaired electron and 90% of the atoms' spin on two O, it has 6 O at 2.00 to 2.19 Å, where Nb had 6 O at 1.88 to 2.15 Å. At a charge of −2, it has 6 O at 1.88 to 2.18 Å, where Nb had 6 O at 1.88 to 2.15 Å, and lies 0.4 Å off the site, and two O have formed a bond of 1.56 Å. At a charge of −1, with one unpaired electron and 85% of the atoms' spin on two O, it has 5 O at 1.83 to 2.12 Å, where Nb had 6 O at 1.88 to 2.15 Å (of which 1 O is now 2.39 Å away), and lies 0.6 Å off the site, and one O atom has moved 1.5 Å off its site, and two O have formed a bond of 1.35 Å. At a charge of 0, it has 4 O at 1.78 to 1.89 Å, where Nb had 6 O at 1.88 to 2.15 Å (of which 2 O are now 2.28 to 2.37 Å away), and lies 0.8 Å off the site, and one O atom has moved 1.5 Å off its site, and two O have formed a bond of 1.47 Å.", "At a charge of −3 the defect can capture a hole from the valence-band top, which frees 2.89 eV. The energy that the atoms then give to phonons is uncertain, since before they move the captured carrier may lie partly in a band, so it isn't given, and nor is what follows from it. Any error in HSE06's gap passes into these energies. The hole is taken from its band's edge, though by this method it first traps itself in this crystal, by 0.72 eV, which would lower the zero-phonon line by as much.", "With the Fermi level at the valence-band top, the formation energy is 2.90 eV at a charge of +4. By these runs that charge is never stable, and in a larger cell the defect may not keep it.", "O₂ is taken as no richer than at 1000 K and 1 bar, and all else is at 0 K. With the Fermi level less than 1.95 eV below the conduction-band bottom its energy is below zero, so it would form until it had pushed the Fermi level back.", "The size correction reaches 2.4 eV, so the energy at a charge of −4 is less sure. The level (+3/+2) lies inside r²SCAN's own valence band, and would leave the gap if it moved with that edge to HSE06's. By this method, the last hole at a charge of +3 is bound hardly more deeply, if at all, than one that traps itself in the perfect crystal, which gains 0.72 eV with its self-interaction avoided. So it may belong or pass to the host, and that charge may not be stable. The charges +1 and −3 are stable by 0.10 eV at most, which is within this method's error, so they may not all be stable. Its structure at a charge of +3, +2 and +1 isn't described here, and may differ by bonds that are broken or made. This Li has no valence electron left to give once the defect's charge is −4, so at −2 and 0 the further holes are on the host's atoms. Only the nearest neighbours are listed, so longer bonds may be left out. In such a compound of Nb, HSE06's gap may be too wide as well as too narrow, and the levels' depths err with it. The edges' error also passes into the formation energies of charged states, and of those with a shallow or localised carrier.", "The remaining notes are on the crystal's structure and ground state.", "The crystal lies 6 meV per atom above another structure of this formula, a measured one (COD 2009724) in space group I-43m."]}, "run_times": {"this_property": ["Our DFT code, r²SCAN single point (16 atoms, 60 k-points): 5 s on 4 vCPUs (Intel Xeon).", "Our DFT code, HSE06 single point with band energies (16 atoms, 45 k-points, bands at 6 k-points): 29 s on 16 vCPUs (AMD EPYC).", "Our DFT code, r²SCAN single point with band energies (16 atoms, 144 k-points, bands at 4 k-points): 9 s on 4 vCPUs (Intel Xeon).", "Our DFT code, r²SCAN DFPT Γ-point phonons, permittivity and Born charges with their ground state (16 atoms, 60 k-points, further k-points of its own for the field's response): 24 s on 16 vCPUs (AMD EPYC).", "pydefect, finite-size charge corrections, 40 runs: 2 to 5 s each on 4 vCPUs, summing to 97 s.", "Our DFT code, r²SCAN single point, 10 runs (96 atoms, 1 k-point): from 14 s to 99 s (spin-polarised, charged cell) on 4 vCPUs (Intel Xeon), summing to 9.4 min.", "Its runs, timed or not, include those on the perfect crystal, and any on an element, but not those behind its hull of competing phases."]}}